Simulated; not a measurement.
{"formula": "Cs6SI2Br2", "space_group": "C2/m", "property": "orbital make-up of the electronic states", "method": {"name": "r²SCAN+rVV10, with Löwdin's projections of the states", "program": "our DFT code", "known_error": "In our tests on 61 crystals, our DFT code and VASP agreed within 0.05 eV on a centre and 1 point on a share nine times in ten, but another choice of orbitals often changes a share by 10 to 60% of itself, and typically moves a centre by 0.1 eV, or by 0.3 for an early metal's d and 0.7 for a metal's p."}, "notes": ["Our DFT code projects the states on free atoms' orbitals, made orthogonal by Löwdin's method, and our own script averages over energy, so counts and shares are approximate.", "A shell's centre is the mean energy of the middle 80% of its filled states, over all its element's atoms, and its marks are the means around their 10% and 90% points. Its count includes its share of the bonds, so a formally empty shell has one too.", "Energies are from the valence-band top, and states are counted down to −17 eV. A shell may have gaps between its marks, so its centre is a mean and needn't be a level. Weight in a distant band can pull a mark far out, and the centre too.", "The shares of the highest filled and the lowest empty state are means over any states that are degenerate with them. Those within 0.3 eV can differ, since a flatter band nearby can outweigh that state.", "The empty d shell of Cs isn't projected on, so the other atoms' shares take in part of that weight.", "These states are calculated without spin–orbit coupling, which would split Br 4p, Cs 5p and I 5p.", "The remaining notes are on the crystal's structure and ground state.", "The gap in r²SCAN+rVV10 is typically 20 to 30% too narrow, by our tests."], "caution": "Some of these results are doubtful; see the notes after them.", "structure": {"cell": {"a": 9.1, "b": 15.251, "c": 9.252, "beta": 108.54}, "sites": [["Cs", "4i", 0.2249, 0, 0.7796], ["Cs", "8j", 0.2216, 0.1627, 0.2101], ["S", "2a", 0, 0, 0], ["I", "4h", 0, 0.1784, 0.5], ["Br", "4g", 0, 0.3411, 0]], "relaxed_in": "r²SCAN+rVV10", "starting_structure": "a calculated one from the Alexandria database"}, "values": {"filled_shells": {"Cs 5p": {"electrons_per_atom": 6.0, "centre_eV": -8.48, "lower_mark_eV": -8.7, "upper_mark_eV": -8.2}, "S 3p": {"electrons_per_atom": 5.5, "centre_eV": -0.03, "lower_mark_eV": -0.1, "upper_mark_eV": 0.0}, "I 5p": {"electrons_per_atom": 5.8, "centre_eV": -2.07, "lower_mark_eV": -2.3, "upper_mark_eV": -1.9}, "Br 4p": {"electrons_per_atom": 5.8, "centre_eV": -2.63, "lower_mark_eV": -2.7, "upper_mark_eV": -2.5}}, "shares_within_0.3_eV_of_the_valence_band_top_percent": {"S 3p": 89, "I 5p": 1, "the rest": 10}, "shares_within_0.3_eV_of_the_conduction_band_bottom_percent": {"S 3p": 1, "I 5p": 1, "Br 4p": 1, "the rest": 97}, "shares_of_the_highest_filled_state_percent": {"S 3p": 89, "I 5p": 1, "the rest": 10}, "shares_of_the_lowest_empty_state_percent": {"the rest": 100}}, "ground_state": {"method": "r²SCAN+rVV10", "program": "our DFT code", "energy_above_hull_meV_per_atom": 82, "magnetic_order": "none"}, "notes_on_the_results": {"notes": ["The highest energy at which Cs 5p holds most of the states is −7.96 eV, and the next band begins 5.15 eV above that.", "The rest of the states lies in shells that aren't named, such as most elements' outer s, or in no orbital, as between the atoms. At the conduction-band bottom it is so large that the named shells are a poor description. Most metals' empty p shells aren't projected on, so their neighbours' counts and shares take in part of that weight."]}, "run_times": {"this_property": ["Our DFT code, r²SCAN+rVV10 single point with density of states (11 atoms, 48 k-points, 448-point k-mesh for the density of states): 97 s on 16 vCPUs (Intel Xeon)."]}}